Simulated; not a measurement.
{"material": "amorphous SiO₂/largely crystalline HfO₂ with an oxide layer of 75% Al and 25% Po", "family": "dipole layers between amorphous silica and largely crystalline hafnia", "design": {"dopant": "Po", "codopant": "Al", "share": 75}, "added_cations_1e14_per_cm2": {"Al": 5.44, "Po": 1.81}, "method": "Learned potentials made this structure. NEP89 quenched the two films, and PET-MAD relaxed them, and then, with every mass set to 25 u, melted the middle of the stack at 5000 K, held it at 3200 K for 4.5 ps, cooled it to 1400 K in 9 ps and then to 100 K, and relaxed it. r²SCAN at 500 eV (PAW, Γ point, dipole correction) then relaxed it for up to 12 steps, towards 0.12 eV/Å. Atoms tagged 0 stayed where the potentials put them, and those tagged 2 moved as one body. The undoped stacks' and crystalline oxides' values were calculated beforehand in the DFT code, with the same PAW files. A threshold shift is the vacuum step of a blank, which is the same stack with a layer of HfO₂, less this stack's.", "check_against_measurements": "This method missed its check: for six elements, differences between mean shifts were 0.32 V off, where 0.25 was allowed and predicting no change gives 0.44. That supports a large change's direction, and not its size. The other quantities are unchecked. Measured with Al alone, in other stacks: +40 mV for each 10¹⁴/cm² (Suarez-Segovia et al., IEEE Electron Device Letters), and +0.12 V for 0.56 nm of its oxide (Zheng et al., IEEE Transactions on Electron Devices, 2022). No measured shift was compared for Po.", "limits": "There is no silicon channel, gate metal or fixed charge, and the layer was put at the interface by hand. The potentials have no explicit long-range electrostatics. PET-MAD's energies favour large dipoles more than r²SCAN's do, so it probably exaggerates differences between layers. The slab's free faces can set its gap. The melt's height is fixed by an assumed volume for each oxide, which the added thickness mostly repeats.", "note": "This is one small glass. Its step scatters from glass to glass by 0.6 to 1.2 V, depending on the layer, so only the mean of many is a prediction. A state's shares are as the DFT code divides it among the atoms, and another division would give other shares.", "zero_of_the_shifts": "The blank only adds HfO₂ to HfO₂, which should shift nothing, yet its vacuum step lies 0.26 ± 0.05 V from that of the stack with no layer, for an unknown cause. So the zero of these shifts is unsure by about that much, and those from the blank were mostly more negative than the measured ones.", "threshold_shift_of_all_cells_V": {"mean": -0.368, "standard_error": 0.079, "cells": 126, "mean_from_the_stack_with_no_layer": -0.106}, "r2SCAN": {"vacuum_step_hafnia_less_silica_eV": -0.996, "slab_gap_eV": 2.756, "highest_filled_state_shares": {"O": 0.95, "Si": 0.01, "Hf": 0.02, "Al": 0.01, "Po": 0.0}, "lowest_empty_state_shares": {"O": 0.46, "Si": 0.02, "Hf": 0.01, "Al": 0.01, "Po": 0.5}, "threshold_shift_V": -0.575, "largest_force_left_eV_per_angstrom": 0.05, "dopants": {"Al": {"effective_coordination_number": 4.16, "oxygen_bond_angstrom": 1.797, "share_of_its_oxygens_on_Si": 0.54, "share_of_its_oxygens_on_Hf": 0.5}, "Po": {"effective_coordination_number": 3.16, "oxygen_bond_angstrom": 2.041, "share_of_its_oxygens_on_Si": 0.5, "share_of_its_oxygens_on_Hf": 0.38}}, "Si_O_Si_bridges": 38, "oxygens_on_one_Si": 20, "O_O_bonds": 0}, "structure_from_the_learned_potentials": {"cell_angstrom": [10.5, 10.5, 29.0], "elements": "O Si Si O O Si Si O O Si O O O O O O Si Si O O O O O Si O O O O O Si O O Si Si Si O O O O O Si O Si O O Si O Si O O O O O O Si Si Si O Si O Si O O O O O Si Si Si O O O O O O O Hf O O Hf Hf O Hf O Hf O O Hf O O O Hf O O Hf O Hf O O Hf O O O O Hf O O O Hf Hf O O O Hf O Hf O Hf O O O Hf O Hf O Hf O O O Hf O O Hf O O Hf O Hf O O O Hf O O O Al Al O O O O O O O Po O Al Al Al O O Po Al O O", "tags": "011101101001001000001100111100000101100011010011010001100011010011011000122121121211212112122221111211222212211222212111211221121211122122112122111111111111111111111", "positions_angstrom": [[3.617, 1.126, 7.51], [9.015, 9.266, 14.208], [6.684, 10.239, 16.026], [8.435, 2.725, 15.643], [2.63, 7.328, 5.684], [7.061, 5.937, 11.684], [4.178, 3.242, 14.166], [6.095, 4.151, 5.921], [6.828, 7.251, 12.578], [1.507, 3.139, 6.306], [9.418, 0.23, 6.138], [2.026, 8.236, 10.184], [2.141, 4.634, 6.068], [0.182, 6.115, 6.13], [6.086, 2.961, 10.379], [10.441, 2.784, 5.974], [6.279, 2.517, 6.111], [1.749, 6.162, 6.46], [7.219, 9.412, 6.989], [8.988, 1.961, 8.06], [2.779, 1.757, 10.028], [9.267, 9.844, 12.709], [2.459, 2.173, 5.41], [8.832, 9.543, 7.09], [6.793, 4.538, 12.482], [8.79, 7.737, 16.841], [4.75, 8.315, 13.835], [8.949, 7.633, 14.224], [9.32, 8.074, 6.694], [2.61, 7.685, 8.779], [4.846, 8.746, 6.451], [6.202, 2.205, 7.71], [6.778, 5.261, 6.911], [5.695, 8.478, 12.577], [9.443, 6.507, 7.066], [10.338, 1.615, 13.733], [7.551, 2.052, 12.594], [1.699, 2.822, 7.901], [9.465, 6.393, 8.697], [7.808, 2.2, 5.659], [9.363, 6.852, 15.584], [5.968, 6.054, 10.493], [3.26, 8.761, 6.227], [9.963, 7.775, 10.924], [5.09, 1.649, 5.394], [9.194, 1.832, 6.436], [1.228, 5.871, 13.136], [1.446, 1.594, 10.928], [9.324, 9.931, 8.589], [8.515, 5.666, 11.06], [3.969, 6.852, 9.093], [2.619, 8.9, 7.705], [6.53, 4.688, 8.411], [8.857, 5.34, 15.614], [6.355, 3.039, 11.993], [3.077, 2.262, 8.538], [6.088, 8.315, 7.357], [6.265, 6.781, 6.866], [9.773, 6.333, 10.282], [0.148, 1.441, 9.994], [3.602, 1.123, 5.88], [3.296, 4.562, 13.737], [8.343, 5.433, 6.567], [1.749, 6.509, 8.067], [8.161, 0.778, 10.407], [6.432, 9.869, 12.304], [5.746, 3.326, 8.788], [9.257, 0.917, 9.286], [5.189, 7.375, 9.996], [5.972, 8.356, 8.989], [3.092, 10.142, 5.377], [4.138, 3.494, 8.638], [2.982, 0.976, 17.404], [0.193, 7.866, 21.6], [0.242, 9.617, 23.554], [6.713, 9.22, 19.828], [1.608, 9.615, 22.08], [9.225, 6.436, 19.337], [5.902, 1.103, 15.714], [6.856, 2.609, 22.098], [7.797, 7.698, 18.732], [5.445, 0.864, 21.61], [0.856, 8.961, 11.67], [1.833, 4.807, 17.116], [9.448, 4.36, 23.19], [1.414, 8.51, 13.415], [8.3, 9.613, 23.62], [7.966, 4.432, 19.509], [10.199, 9.529, 15.382], [7.968, 4.358, 21.811], [5.682, 1.235, 18.36], [6.856, 6.11, 22.098], [3.043, 9.614, 23.614], [8.302, 6.113, 23.62], [1.607, 2.614, 22.077], [3.744, 8.872, 18.895], [0.316, 7.699, 19.481], [0.525, 5.276, 10.474], [6.91, 4.549, 17.628], [6.86, 9.611, 22.093], [9.272, 9.072, 19.039], [9.104, 1.386, 19.254], [5.486, 2.609, 23.57], [5.441, 4.358, 21.612], [1.606, 6.116, 22.079], [2.722, 7.866, 21.796], [0.794, 8.284, 17.626], [7.971, 7.861, 21.806], [9.446, 7.862, 23.19], [4.581, 1.956, 16.967], [2.73, 8.902, 15.898], [5.442, 7.854, 21.611], [8.301, 2.608, 23.623], [9.448, 0.862, 23.188], [5.487, 6.107, 23.57], [2.342, 9.683, 17.796], [0.191, 4.364, 21.598], [0.435, 1.062, 19.445], [5.599, 9.087, 16.289], [1.518, 6.099, 19.913], [0.244, 2.615, 23.555], [2.368, 4.468, 18.951], [7.822, 10.279, 17.294], [4.189, 4.363, 23.192], [5.486, 9.611, 23.561], [1.968, 5.362, 15.209], [3.964, 5.9, 18.979], [2.725, 0.863, 21.794], [5.955, 7.113, 17.886], [4.19, 7.862, 23.192], [0.454, 0.278, 17.614], [0.806, 3.748, 14.703], [7.269, 0.678, 19.237], [2.721, 4.367, 21.796], [0.242, 6.113, 23.556], [5.004, 5.3, 17.259], [0.196, 0.869, 21.598], [4.191, 0.862, 23.19], [7.673, 9.932, 14.758], [1.565, 2.73, 19.798], [7.973, 0.861, 21.803], [4.91, 7.544, 19.579], [3.044, 2.614, 23.606], [3.044, 6.116, 23.611], [1.509, 2.904, 12.024], [9.691, 9.51, 17.264], [8.422, 4.075, 16.765], [7.102, 2.713, 20.014], [3.063, 2.084, 14.488], [4.872, 3.671, 15.589], [3.898, 6.414, 15.892], [5.012, 2.758, 12.861], [4.715, 8.19, 11.286], [6.821, 6.206, 20.004], [2.161, 5.01, 11.68], [1.554, 0.344, 11.89], [4.35, 8.168, 15.486], [1.462, 2.312, 13.84], [7.844, 0.301, 12.027], [1.349, 9.674, 19.892], [0.548, 6.857, 15.492], [9.197, 3.271, 13.896], [1.198, 8.533, 15.112], [4.096, 3.65, 18.088], [9.324, 3.939, 18.23]]}, "structure_after_r2SCAN": {"cell_angstrom": [10.5, 10.5, 29.0], "elements": "O Si Si O O Si Si O O Si O O O O O O Si Si O O O O O Si O O O O O Si O O Si Si Si O O O O O Si O Si O O Si O Si O O O O O O Si Si Si O Si O Si O O O O O Si Si Si O O O O O O O Hf O O Hf Hf O Hf O Hf O O Hf O O O Hf O O Hf O Hf O O Hf O O O O Hf O O O Hf Hf O O O Hf O Hf O Hf O O O Hf O Hf O Hf O O O Hf O O Hf O O Hf O Hf O O O Hf O O O Al Al O O O O O O O Po O Al Al Al O O Po Al O O", "tags": "011101101001001000001100111100000101100011010011010001100011010011011000122121121211212112122221111211222212211222212111211221121211122122112122111111111111111111111", "positions_angstrom": [[3.617, 1.126, 7.51], [8.935, 9.173, 14.108], [6.595, 10.181, 15.902], [8.352, 2.649, 15.474], [2.63, 7.328, 5.684], [7.021, 5.906, 11.674], [4.083, 3.148, 14.065], [6.095, 4.151, 5.921], [6.765, 7.22, 12.562], [1.507, 3.139, 6.306], [9.418, 0.23, 6.138], [2.009, 8.199, 10.191], [2.141, 4.634, 6.068], [0.182, 6.115, 6.13], [6.076, 2.947, 10.36], [10.441, 2.784, 5.974], [6.279, 2.517, 6.111], [1.749, 6.162, 6.46], [7.219, 9.412, 6.989], [8.988, 1.961, 8.06], [2.793, 1.721, 10.015], [9.231, 9.781, 12.63], [2.459, 2.173, 5.41], [8.832, 9.543, 7.09], [6.73, 4.508, 12.473], [8.662, 7.624, 16.693], [4.69, 8.328, 13.775], [8.886, 7.542, 14.09], [9.32, 8.074, 6.694], [2.61, 7.685, 8.779], [4.846, 8.746, 6.451], [6.202, 2.205, 7.71], [6.778, 5.261, 6.911], [5.655, 8.47, 12.535], [9.443, 6.507, 7.066], [10.232, 1.564, 13.601], [7.509, 2.027, 12.563], [1.699, 2.822, 7.901], [9.465, 6.393, 8.697], [7.808, 2.2, 5.659], [9.262, 6.746, 15.451], [5.949, 6.034, 10.47], [3.26, 8.761, 6.227], [9.968, 7.703, 10.942], [5.09, 1.649, 5.394], [9.194, 1.832, 6.436], [1.178, 5.832, 13.041], [1.452, 1.544, 10.895], [9.324, 9.931, 8.589], [8.483, 5.626, 11.068], [3.969, 6.852, 9.093], [2.619, 8.9, 7.705], [6.53, 4.688, 8.411], [8.736, 5.24, 15.452], [6.316, 3.003, 11.972], [3.077, 2.262, 8.538], [6.088, 8.315, 7.357], [6.265, 6.781, 6.866], [9.748, 6.277, 10.28], [0.178, 1.376, 9.942], [3.602, 1.123, 5.88], [3.233, 4.475, 13.605], [8.343, 5.433, 6.567], [1.749, 6.509, 8.067], [8.169, 0.81, 10.398], [6.408, 9.84, 12.209], [5.746, 3.326, 8.788], [9.259, 0.912, 9.272], [5.189, 7.365, 9.982], [5.972, 8.356, 8.989], [3.092, 10.142, 5.377], [4.138, 3.494, 8.638], [2.862, 0.896, 17.271], [0.036, 7.712, 21.424], [0.084, 9.463, 23.379], [6.574, 9.061, 19.658], [1.45, 9.461, 21.904], [9.112, 6.32, 19.169], [5.816, 1.047, 15.578], [6.699, 2.454, 21.923], [7.673, 7.558, 18.575], [5.288, 0.709, 21.434], [0.823, 8.925, 11.69], [1.845, 4.674, 16.972], [9.291, 4.205, 23.015], [1.331, 8.441, 13.432], [8.143, 9.459, 23.445], [7.83, 4.286, 19.353], [10.083, 9.432, 15.295], [7.81, 4.204, 21.636], [5.557, 1.048, 18.222], [6.699, 5.955, 21.922], [2.886, 9.459, 23.439], [8.145, 5.959, 23.444], [1.45, 2.46, 21.902], [3.631, 8.784, 18.775], [0.199, 7.566, 19.304], [0.472, 5.186, 10.432], [6.782, 4.429, 17.46], [6.702, 9.456, 21.918], [9.141, 8.951, 18.89], [8.964, 1.303, 19.1], [5.329, 2.455, 23.395], [5.284, 4.204, 21.436], [1.449, 5.961, 21.904], [2.565, 7.712, 21.62], [0.676, 8.21, 17.432], [7.814, 7.706, 21.631], [9.289, 7.707, 23.014], [4.478, 1.855, 16.872], [2.657, 8.819, 15.833], [5.285, 7.7, 21.436], [8.144, 2.454, 23.448], [9.291, 0.708, 23.013], [5.33, 5.953, 23.395], [2.23, 9.613, 17.703], [0.034, 4.21, 21.423], [0.284, 0.959, 19.299], [5.522, 9.029, 16.207], [1.386, 5.966, 19.73], [0.086, 2.46, 23.38], [2.297, 4.325, 18.842], [7.742, 10.213, 17.151], [4.032, 4.208, 23.017], [5.329, 9.457, 23.386], [1.916, 5.289, 15.093], [3.836, 5.806, 18.834], [2.568, 0.709, 21.618], [5.829, 6.986, 17.712], [4.032, 7.708, 23.017], [0.33, 0.192, 17.478], [0.728, 3.678, 14.577], [7.152, 0.546, 19.112], [2.564, 4.213, 21.621], [0.085, 5.959, 23.381], [4.876, 5.196, 17.13], [0.038, 0.714, 21.423], [4.034, 0.707, 23.015], [7.576, 9.83, 14.629], [1.443, 2.598, 19.645], [7.816, 0.707, 21.628], [4.796, 7.448, 19.415], [2.887, 2.46, 23.431], [2.887, 5.962, 23.436], [1.46, 2.875, 11.944], [9.56, 9.438, 17.14], [8.294, 3.976, 16.611], [6.945, 2.574, 19.84], [2.974, 1.99, 14.364], [4.738, 3.595, 15.497], [3.802, 6.348, 15.738], [4.96, 2.68, 12.789], [4.68, 8.169, 11.255], [6.697, 6.052, 19.824], [2.1, 4.964, 11.601], [1.545, 0.319, 11.894], [4.268, 8.114, 15.413], [1.368, 2.211, 13.732], [7.82, 0.286, 11.993], [1.215, 9.538, 19.723], [0.44, 6.719, 15.404], [9.164, 3.235, 13.793], [1.088, 8.424, 15.14], [4.038, 3.52, 18.024], [9.198, 3.842, 18.069]]}, "run_times": ["melt and quench of 2 cells with the learned potential PET-MAD, 64 runs (165 atoms): 3,810 to 7,407 s each on 4 vCPUs (AMD EPYC).", "r²SCAN relaxation, 127 runs (165 atoms): 298 to 1,766 s each on 16 vCPUs (AMD EPYC, Intel Xeon).", "HSE06 single point, 4 runs (165 atoms): 636 to 881 s each on 16 vCPUs (AMD EPYC, Intel Xeon)."]}